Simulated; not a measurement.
{"formula": "K4PdPu3O12", "space_group": "Im-3m", "property": "Bader charges", "method": {"name": "r²SCAN+U (U = 1 eV on Pu), with Bader's analysis of the density", "program": "our DFT code", "known_error": "In our tests on over 100 crystals, our DFT code's and VASP's mean charges of an element differed by 0.01 e in the median, and by about 0.3 e at most, in perchlorates, where our DFT code's match a calculation with all the electrons."}, "notes": ["Sites are numbered by element in the order of the structure's list, and are given only where an element's atoms differ by 0.05 e or more.", "A Bader charge is not an oxidation state: in a salt it's usually smaller, and in an alloy it also counts how the atoms share the space.", "Our own script averages the atoms' charges, and gives any maximum of the density on a bond between two like atoms of a non-metal or metalloid to those atoms.", "The values leave out spin–orbit coupling.", "The remaining notes are on the crystal's structure and ground state.", "r²SCAN+U can choose the wrong magnetic order, or give one to a crystal that really has none."], "caution": "The crystal's structure or ground state is in some doubt; see the notes after the results.", "values": {"mean_charges_e": {"K": 0.86, "Pd": 1.16, "Pu": 2.66, "O": -1.05}, "charges_of_unlike_sites_e": {"O1": -1.11, "O2": -0.99}, "mean_basin_volumes_Å3": {"K": 17.7, "Pd": 14.8, "Pu": 13.6, "O": 14.2}}, "structure": {"cell": {"a": 8.401}, "sites": [["K", "8c", 0.25, 0.25, 0.25], ["Pd", "2a", 0, 0, 0], ["Pu", "6b", 0, 0.5, 0.5], ["O", "12d", 0.25, 0, 0.5], ["O", "12e", 0.2665, 0, 0]], "relaxed_in": "r²SCAN+U (U = 1 eV on Pu)", "starting_structure": "a calculated one from the Alexandria database"}, "ground_state": {"method": "r²SCAN+U", "program": "our DFT code", "energy_above_hull_meV_per_atom": 69, "magnetic_order": "ferromagnetic"}, "notes_on_the_results": {"notes": ["The remaining notes are on the crystal's structure and ground state.", "The ground state's moments on plutonium are the spins alone, without the orbital moments that spin–orbit coupling brings. The real moments on plutonium, and their order, may be quite different, or they may vanish.", "The crystal has moments on Pd, which has no U, and in our tests on such compounds the gap in r²SCAN+U was typically a third of HSE06's."]}, "run_times": {"this_property": ["Our DFT code, r²SCAN+U single point with Bader charges (20 atoms, 192 k-points, spin-polarised): 62 s on 16 vCPUs (Intel Xeon)."]}}